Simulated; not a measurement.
{"formula": "Sr2WMoO6", "space_group": "P2_1/c", "property": "Bader charges", "method": {"name": "r²SCAN+U (U = 3 eV on W and 2.7 eV on Mo), with Bader's analysis of the density", "program": "our DFT code", "known_error": "In our tests on over 100 crystals, our DFT code's and VASP's mean charges of an element differed by 0.01 e in the median, and by about 0.3 e at most, in perchlorates, where our DFT code's match a calculation with all the electrons."}, "notes": ["A Bader charge is not an oxidation state: in a salt it's usually smaller, and in an alloy it also counts how the atoms share the space.", "Our own script averages the atoms' charges, and gives any maximum of the density on a bond between two like atoms of a non-metal or metalloid to those atoms.", "The values leave out spin–orbit coupling.", "The remaining notes are on the crystal's structure and ground state.", "The gap in r²SCAN+U may be too narrow, but a U on Mo or W can also open a gap in a crystal that is really a metal.", "The magnetic orders were compared without spin–orbit coupling, which is strong on W, and can change which is lowest.", "r²SCAN+U can choose the wrong magnetic order, or give one to a crystal that really has none."], "caution": "The crystal's structure or ground state is in some doubt; see the notes after the results.", "structure": {"cell": {"a": 5.724, "b": 5.74, "c": 9.771, "beta": 126}, "sites": [["Sr", "4e", 0.2574, 0.0242, 0.7499], ["W", "2a", 0, 0, 0], ["Mo", "2d", 0.5, 0, 0.5], ["O", "4e", 0.1783, 0.0083, 0.2381], ["O", "4e", 0.2489, 0.7277, 0.0332], ["O", "4e", 0.3041, 0.216, 0.0318]], "relaxed_in": "r²SCAN+U (U = 3 eV on W and 2.7 eV on Mo)", "starting_structure": "a calculated one from the Alexandria database"}, "values": {"mean_charges_e": {"Sr": 1.63, "W": 2.82, "Mo": 2.0, "O": -1.35}, "mean_basin_volumes_Å3": {"Sr": 15.9, "W": 9.5, "Mo": 11.8, "O": 12.8}}, "ground_state": {"method": "r²SCAN+U", "program": "our DFT code", "energy_above_hull_meV_per_atom": 0, "magnetic_order": "antiferromagnetic"}, "notes_on_the_results": {"notes": ["The remaining notes are on the crystal's structure and ground state.", "The lowest calculated mixture of competing phases rests on the fitted energy of Mo, with which that metal's compounds are usually off by 0.1 eV for each of its atoms, and seldom by over 0.3. Alloys and other metal-rich compounds of Mo are left out in r²SCAN+U, and one of them might lower the mixture."]}, "run_times": {"this_property": ["Our DFT code, r²SCAN+U single point with Bader charges (20 atoms, 150 k-points, spin-polarised): 68 s on 16 vCPUs (AMD EPYC)."]}}